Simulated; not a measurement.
{"formula": "KMnF3", "space_group": "Pm-3m", "property": "a first look at the mean thermal expansion and, from orthorhombic up, each axis's", "method": {"name": "quasi-harmonic phonons in a learned potential, starting from the crystal as relaxed in r²SCAN+U (U = 1.7 eV on Mn)", "program": "the learned potential PET-OMat", "settings": {"potential": "PET-OMat"}, "in_general": "The potential, not DFT, relaxes the crystal, whose phonons are calculated with it pulled and pushed. Grüneisen's relation gives the expansion, at the volume of 0 K. A potential's phonons can change erratically with strain. Which axis expands most is often wrong. The potential gives the forces and stresses. Our own scripts relax the crystal and take its compliance and force constants by finite differences, phonopy interpolates those, and the scripts sum over the modes."}, "caution": "Some of these results are doubtful; see the notes after them.", "values": {"mean_linear_thermal_expansion_at_300_K_by_a_learned_potential_in_10⁻⁶/K": null, "mean_linear_thermal_expansion_from_300_to_1000_K_by_a_learned_potential_in_10⁻⁶/K": null, "mean_Grüneisen_parameter_at_300_K_by_a_learned_potential": null, "thermal_pressure_coefficient_at_300_K_by_a_learned_potential_in_MPa/K": null, "Reuss_bulk_modulus_at_300_K_by_a_learned_potential_in_GPa": null, "heat_capacity_at_constant_pressure_at_300_K_by_a_learned_potential_in_J/(K·mol_of_atoms)": null, "thermal_expansion_along_a_at_300_K_by_a_learned_potential_in_10⁻⁶/K": null, "thermal_expansion_along_b_at_300_K_by_a_learned_potential_in_10⁻⁶/K": null, "thermal_expansion_along_c_at_300_K_by_a_learned_potential_in_10⁻⁶/K": null}, "structure": {"cell": {"a": 4.197}, "sites": [["K", "1a", 0, 0, 0], ["Mn", "1b", 0.5, 0.5, 0.5], ["F", "3c", 0, 0.5, 0.5]], "relaxed_in": "r²SCAN+U (U = 1.7 eV on Mn)", "starting_structure": "a measured one from the Crystallography Open Database"}, "notes_on_the_results": {"notes": ["Thermal expansion, quasi-harmonic to first order, in the learned potential PET-OMat, which learned PBE: not settled, since on a structure that the potential relaxed and DFT didn't, the crystal's phonons, averaged over its pulls and pushes, have an imaginary mode of 57i cm⁻¹ at q = (0.47, 0.47, 0.47), which has 100% of its kinetic energy on F. It may be unstable, or turn so under a slight strain, but a potential can also invent such a mode. Here q is in the reciprocal axes of the conventional cell."]}, "run_times": {"this_calculation": ["The learned potential PET-OMat, relaxation (5 atoms): 11 s on 4 vCPUs (AMD EPYC).", "The learned potential PET-OMat, relaxation, and quasi-harmonic phonons in supercells (5-atom unit cell): 38 s on 4 vCPUs (AMD EPYC).", "Together these used 3.3 vCPU-minutes."]}}